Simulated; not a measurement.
{"series": "O K edges: oxygen vacancies in amorphous In–Ga–Zn oxides with In:Ga = 2:1", "what_changes": "Zn's share of the cations, and the rate of cooling where the members' names differ in it", "about": "These values are gathered from the members' own records, and the series may have further members that aren't given here. A pair of members is compared in the methods that have both. The methods disagree on it if two put it in opposite orders, each by more than any stated margin, and it's otherwise too close to tell if one is within that margin. Signs are counted likewise. A percentage is null where the mean size is within the margin. Agreement between methods doesn't show that they're right.", "quantities": [{"quantity": "the mean over a film of the change from the perfect film in the edge of the most changed O within 4 Å at charge +2, in eV", "methods_and_checks": ["Plane-wave PAW DFT in VASP 6.6.1, with the potentials In_d, Ga_d_GW, Zn, O and H, at 450 eV, in a periodic amorphous cell of about 72 metal atoms, made self-consistent at the one k-point (¼, ¼, ¼). Each run begins with a rough one in PBEsol, which in a charged cell gives a BRMIX warning, as it starts from neutral atoms. Every run is a single point at a structure that r²SCAN relaxed in our DFT code, in a cell that a learned potential had quenched. A defect's structure is a minimum from a search about one site. It needn't be the lowest there, nor its charge the stable one. The cell has one defect for about 100 O, and a uniform background cancels any charge. Its O are matched to the perfect film's by the least movement, which also names any vacant site, and a distance from the defect is from the nearest of that site and its H. The O K edge is the absorption of X-rays by one O's 1s electron, in the dipole approximation, as the mean of three polarisations. The cell is made self-consistent, without spin, with a whole 1s electron or half of one taken from that O and from the cell, in the meta-GGA r²SCAN or LAK. With that density held, the empty levels are found at four special k-points. A line's energy is its level, plus the cost in total energy of the whole hole in the same functional, plus one constant for each method, which puts crystalline ZnO's highest peak at 537.6 eV, the median of seven published spectra, which span 1.1 eV. Lines are Gaussians, 1 eV wide at half height, and there are no vibrations or excitations of a second electron. Everything is for 528 to 548 eV. The edge is where the cross-section first reaches 0.25 Mb, the mean energy is weighted by it, and a peak is a maximum that stands out by 3% of the highest. An initial-state shift is the depth of r²SCAN's 1s level with no hole, less the mean in the perfect cell. For that, the levels of the half of the atoms that lie furthest from the defect are aligned with the perfect cell's. The O is the hydroxyl's, or at a vacancy the one within 4 Å whose level the vacancy changes most, up or down. It's compared with the O at the same site of the perfect film. A film's spectrum would be the mean over all its O. In, Ga and Zn count as bonded to O within 2.65, 2.35 and 2.5 Å, and to H within 2.45, 2.2 and 2.25, and H to O within 1.3. At three sites in r²SCAN with a whole hole, a 3×3×3 mesh in place of the four k-points changed the cross-section by 1% on average, and moved the edge and peaks by at most 0.1 eV, though a faint peak can come or go. No larger cell was tried, and no second code has repeated a spectrum. Six measured peaks of crystalline β-Ga₂O₃, In₂O₃ and Mg(OH)₂ were compared with our nearest ones. On the scale that we had fixed beforehand, from the highest peaks of ZnO and MgO, r²SCAN's with a whole hole were 1.0 eV off on average, or 30% of the peaks' spacing, which misses our bar of 15%. That matched different peaks of MgO, so after seeing the spectra we set the scale here on ZnO alone. On it the miss is 0.5 eV (15%) with a whole hole in either functional, which is no fresh test. Half a hole does as well on the oxides, but gives no separate first peak in the hydroxide. The heights weren't checked, and we found no measured spectrum of a film like these or of a defect. Sites with no such form, which can be most of them, give no value. Two sites that lead to one form count once, and a quantity is over those that have it in all its methods. The methods share their atoms, so they can agree on a difference that is only the sample's scatter."], "members": [{"member": "In:Ga:Zn = 2:1:0, cooled at 10 K/ps", "note": "Over 35 values, with a standard error of about 0.08. In 12, the form leaves a lasting rearrangement of the film. In 2, the form relaxes to another structure in HSE06. In 9, the form lies over another that a wider search found at its site.", "r²SCAN, whole hole": -0.1, "r²SCAN, half a hole": -0.12, "LAK, whole hole": -0.15}, {"member": "In:Ga:Zn = 2:1:1, cooled at 10 K/ps", "note": "Over 34 values, with a standard error of about 0.07. In 4, the form lies over another that a wider search found at its site. In 1, the form relaxes to another structure in HSE06. In 16, the form leaves a lasting rearrangement of the film.", "r²SCAN, whole hole": -0.07, "r²SCAN, half a hole": -0.15, "LAK, whole hole": -0.11}, {"member": "In:Ga:Zn = 4:2:3, cooled at 10 K/ps", "note": "Over 24 values, with a standard error of about 0.13. In 3, the form relaxes to another structure in HSE06. In 4, the form leaves a lasting rearrangement of the film. In 2, the form lies over another that a wider search found at its site.", "r²SCAN, whole hole": -0.05, "r²SCAN, half a hole": -0.06, "LAK, whole hole": -0.1}, {"member": "In:Ga:Zn = 2:1:2, cooled at 10 K/ps", "note": "Over 31 values, with a standard error of about 0.09. In 12, the form leaves a lasting rearrangement of the film. In 7, the form lies over another that a wider search found at its site.", "r²SCAN, whole hole": -0.14, "r²SCAN, half a hole": -0.19, "LAK, whole hole": -0.2}, {"member": "In:Ga:Zn = 2:1:3, cooled at 10 K/ps", "note": "Over 30 values, with a standard error of about 0.07. In 10, the form leaves a lasting rearrangement of the film. In 6, the form lies over another that a wider search found at its site.", "r²SCAN, whole hole": -0.15, "r²SCAN, half a hole": -0.19, "LAK, whole hole": -0.2}], "agreement": {"margin": 0.18, "all methods": {"on_each_member's_sign": {"agree": 0, "disagree": 0, "too_close_to_tell": 5}, "on_each_pair's_order": {"agree": 0, "disagree": 0, "too_close_to_tell": 10}}, "r²SCAN, half a hole against r²SCAN, whole hole": {"on_each_member's_sign": {"agree": 0, "disagree": 0, "too_close_to_tell": 5}, "on_each_pair's_order": {"agree": 0, "disagree": 0, "too_close_to_tell": 10}, "mean_difference": -0.04, "mean_absolute_difference_as_percent_of_the_mean_size": null, "mean_absolute_difference_in_changes_between_members_as_percent_of_their_mean_size": null}, "LAK, whole hole against r²SCAN, whole hole": {"on_each_member's_sign": {"agree": 0, "disagree": 0, "too_close_to_tell": 5}, "on_each_pair's_order": {"agree": 0, "disagree": 0, "too_close_to_tell": 10}, "mean_difference": -0.05, "mean_absolute_difference_as_percent_of_the_mean_size": null, "mean_absolute_difference_in_changes_between_members_as_percent_of_their_mean_size": null}}}, {"quantity": "the mean over a film of the change from the perfect film in the edge of the most changed O within 4 Å at charge 0, in eV", "methods_and_checks": ["Plane-wave PAW DFT in VASP 6.6.1, with the potentials In_d, Ga_d_GW, Zn, O and H, at 450 eV, in a periodic amorphous cell of about 72 metal atoms, made self-consistent at the one k-point (¼, ¼, ¼). Each run begins with a rough one in PBEsol, which in a charged cell gives a BRMIX warning, as it starts from neutral atoms. Every run is a single point at a structure that r²SCAN relaxed in our DFT code, in a cell that a learned potential had quenched. A defect's structure is a minimum from a search about one site. It needn't be the lowest there, nor its charge the stable one. The cell has one defect for about 100 O, and a uniform background cancels any charge. Its O are matched to the perfect film's by the least movement, which also names any vacant site, and a distance from the defect is from the nearest of that site and its H. The O K edge is the absorption of X-rays by one O's 1s electron, in the dipole approximation, as the mean of three polarisations. The cell is made self-consistent, without spin, with a whole 1s electron or half of one taken from that O and from the cell, in the meta-GGA r²SCAN or LAK. With that density held, the empty levels are found at four special k-points. A line's energy is its level, plus the cost in total energy of the whole hole in the same functional, plus one constant for each method, which puts crystalline ZnO's highest peak at 537.6 eV, the median of seven published spectra, which span 1.1 eV. Lines are Gaussians, 1 eV wide at half height, and there are no vibrations or excitations of a second electron. Everything is for 528 to 548 eV. The edge is where the cross-section first reaches 0.25 Mb, the mean energy is weighted by it, and a peak is a maximum that stands out by 3% of the highest. An initial-state shift is the depth of r²SCAN's 1s level with no hole, less the mean in the perfect cell. For that, the levels of the half of the atoms that lie furthest from the defect are aligned with the perfect cell's. The O is the hydroxyl's, or at a vacancy the one within 4 Å whose level the vacancy changes most, up or down. It's compared with the O at the same site of the perfect film. A film's spectrum would be the mean over all its O. In, Ga and Zn count as bonded to O within 2.65, 2.35 and 2.5 Å, and to H within 2.45, 2.2 and 2.25, and H to O within 1.3. At three sites in r²SCAN with a whole hole, a 3×3×3 mesh in place of the four k-points changed the cross-section by 1% on average, and moved the edge and peaks by at most 0.1 eV, though a faint peak can come or go. No larger cell was tried, and no second code has repeated a spectrum. Six measured peaks of crystalline β-Ga₂O₃, In₂O₃ and Mg(OH)₂ were compared with our nearest ones. On the scale that we had fixed beforehand, from the highest peaks of ZnO and MgO, r²SCAN's with a whole hole were 1.0 eV off on average, or 30% of the peaks' spacing, which misses our bar of 15%. That matched different peaks of MgO, so after seeing the spectra we set the scale here on ZnO alone. On it the miss is 0.5 eV (15%) with a whole hole in either functional, which is no fresh test. Half a hole does as well on the oxides, but gives no separate first peak in the hydroxide. The heights weren't checked, and we found no measured spectrum of a film like these or of a defect. Sites with no such form, which can be most of them, give no value. Two sites that lead to one form count once, and a quantity is over those that have it in all its methods. The methods share their atoms, so they can agree on a difference that is only the sample's scatter."], "members": [{"member": "In:Ga:Zn = 2:1:0, cooled at 10 K/ps", "note": "Over 29 values, with a standard error of about 0.07. In 5, the form leaves a lasting rearrangement of the film. In 8, the form is shallow in r²SCAN, and may ionise in a larger cell. In 2, the form relaxes to another structure in HSE06.", "r²SCAN, whole hole": -0.2, "r²SCAN, half a hole": -0.3, "LAK, whole hole": -0.22}, {"member": "In:Ga:Zn = 2:1:1, cooled at 10 K/ps", "note": "Over 33 values, with a standard error of about 0.06. In 4, the form leaves a lasting rearrangement of the film. In 3, the form is shallow in r²SCAN, and may ionise in a larger cell. In 1, the form lies over another that a wider search found at its site.", "r²SCAN, whole hole": -0.33, "r²SCAN, half a hole": -0.42, "LAK, whole hole": -0.35}, {"member": "In:Ga:Zn = 4:2:3, cooled at 10 K/ps", "note": "Over 23 values, with a standard error of about 0.06. In 5, the form is shallow in r²SCAN, and may ionise in a larger cell. In 1, the form leaves a lasting rearrangement of the film.", "r²SCAN, whole hole": -0.27, "r²SCAN, half a hole": -0.38, "LAK, whole hole": -0.28}, {"member": "In:Ga:Zn = 2:1:2, cooled at 10 K/ps", "note": "Over 27 values, with a standard error of about 0.07. In 5, the form is shallow in r²SCAN, and may ionise in a larger cell. In 1, the form leaves a lasting rearrangement of the film.", "r²SCAN, whole hole": -0.25, "r²SCAN, half a hole": -0.32, "LAK, whole hole": -0.26}, {"member": "In:Ga:Zn = 2:1:3, cooled at 10 K/ps", "note": "Over 27 values, with a standard error of about 0.06. In 5, the form leaves a lasting rearrangement of the film. In 7, the form is shallow in r²SCAN, and may ionise in a larger cell.", "r²SCAN, whole hole": -0.35, "r²SCAN, half a hole": -0.46, "LAK, whole hole": -0.36}], "agreement": {"margin": 0.1, "all methods": {"on_each_member's_sign": {"agree": 5, "disagree": 0}, "on_each_pair's_order": {"agree": 2, "disagree": 0, "too_close_to_tell": 8}}, "r²SCAN, half a hole against r²SCAN, whole hole": {"on_each_member's_sign": {"agree": 5, "disagree": 0}, "on_each_pair's_order": {"agree": 2, "disagree": 0, "too_close_to_tell": 8}, "mean_difference": -0.096, "mean_absolute_difference_as_percent_of_the_mean_size": 34.3, "mean_absolute_difference_in_changes_between_members_as_percent_of_their_mean_size": null}, "LAK, whole hole against r²SCAN, whole hole": {"on_each_member's_sign": {"agree": 5, "disagree": 0}, "on_each_pair's_order": {"agree": 2, "disagree": 0, "too_close_to_tell": 8}, "mean_difference": -0.014, "mean_absolute_difference_as_percent_of_the_mean_size": 5.0, "mean_absolute_difference_in_changes_between_members_as_percent_of_their_mean_size": null}}}, {"quantity": "the mean over a film of the change from the perfect film in the mean energy of the most changed O within 4 Å at charge +2, in eV", "methods_and_checks": ["Plane-wave PAW DFT in VASP 6.6.1, with the potentials In_d, Ga_d_GW, Zn, O and H, at 450 eV, in a periodic amorphous cell of about 72 metal atoms, made self-consistent at the one k-point (¼, ¼, ¼). Each run begins with a rough one in PBEsol, which in a charged cell gives a BRMIX warning, as it starts from neutral atoms. Every run is a single point at a structure that r²SCAN relaxed in our DFT code, in a cell that a learned potential had quenched. A defect's structure is a minimum from a search about one site. It needn't be the lowest there, nor its charge the stable one. The cell has one defect for about 100 O, and a uniform background cancels any charge. Its O are matched to the perfect film's by the least movement, which also names any vacant site, and a distance from the defect is from the nearest of that site and its H. The O K edge is the absorption of X-rays by one O's 1s electron, in the dipole approximation, as the mean of three polarisations. The cell is made self-consistent, without spin, with a whole 1s electron or half of one taken from that O and from the cell, in the meta-GGA r²SCAN or LAK. With that density held, the empty levels are found at four special k-points. A line's energy is its level, plus the cost in total energy of the whole hole in the same functional, plus one constant for each method, which puts crystalline ZnO's highest peak at 537.6 eV, the median of seven published spectra, which span 1.1 eV. Lines are Gaussians, 1 eV wide at half height, and there are no vibrations or excitations of a second electron. Everything is for 528 to 548 eV. The edge is where the cross-section first reaches 0.25 Mb, the mean energy is weighted by it, and a peak is a maximum that stands out by 3% of the highest. An initial-state shift is the depth of r²SCAN's 1s level with no hole, less the mean in the perfect cell. For that, the levels of the half of the atoms that lie furthest from the defect are aligned with the perfect cell's. The O is the hydroxyl's, or at a vacancy the one within 4 Å whose level the vacancy changes most, up or down. It's compared with the O at the same site of the perfect film. A film's spectrum would be the mean over all its O. In, Ga and Zn count as bonded to O within 2.65, 2.35 and 2.5 Å, and to H within 2.45, 2.2 and 2.25, and H to O within 1.3. At three sites in r²SCAN with a whole hole, a 3×3×3 mesh in place of the four k-points changed the cross-section by 1% on average, and moved the edge and peaks by at most 0.1 eV, though a faint peak can come or go. No larger cell was tried, and no second code has repeated a spectrum. Six measured peaks of crystalline β-Ga₂O₃, In₂O₃ and Mg(OH)₂ were compared with our nearest ones. On the scale that we had fixed beforehand, from the highest peaks of ZnO and MgO, r²SCAN's with a whole hole were 1.0 eV off on average, or 30% of the peaks' spacing, which misses our bar of 15%. That matched different peaks of MgO, so after seeing the spectra we set the scale here on ZnO alone. On it the miss is 0.5 eV (15%) with a whole hole in either functional, which is no fresh test. Half a hole does as well on the oxides, but gives no separate first peak in the hydroxide. The heights weren't checked, and we found no measured spectrum of a film like these or of a defect. Sites with no such form, which can be most of them, give no value. Two sites that lead to one form count once, and a quantity is over those that have it in all its methods. The methods share their atoms, so they can agree on a difference that is only the sample's scatter."], "members": [{"member": "In:Ga:Zn = 2:1:0, cooled at 10 K/ps", "note": "Over 35 values, with a standard error of about 0.05. In 12, the form leaves a lasting rearrangement of the film. In 2, the form relaxes to another structure in HSE06. In 9, the form lies over another that a wider search found at its site.", "r²SCAN, whole hole": -0.12, "r²SCAN, half a hole": -0.17, "LAK, whole hole": -0.14}, {"member": "In:Ga:Zn = 2:1:1, cooled at 10 K/ps", "note": "Over 34 values, with a standard error of about 0.04. In 4, the form lies over another that a wider search found at its site. In 1, the form relaxes to another structure in HSE06. In 16, the form leaves a lasting rearrangement of the film.", "r²SCAN, whole hole": -0.08, "r²SCAN, half a hole": -0.14, "LAK, whole hole": -0.1}, {"member": "In:Ga:Zn = 4:2:3, cooled at 10 K/ps", "note": "Over 24 values, with a standard error of about 0.04. In 3, the form relaxes to another structure in HSE06. In 4, the form leaves a lasting rearrangement of the film. In 2, the form lies over another that a wider search found at its site.", "r²SCAN, whole hole": -0.07, "r²SCAN, half a hole": -0.11, "LAK, whole hole": -0.09}, {"member": "In:Ga:Zn = 2:1:2, cooled at 10 K/ps", "note": "Over 31 values, with a standard error of about 0.05. In 12, the form leaves a lasting rearrangement of the film. In 7, the form lies over another that a wider search found at its site.", "r²SCAN, whole hole": -0.05, "r²SCAN, half a hole": -0.09, "LAK, whole hole": -0.07}, {"member": "In:Ga:Zn = 2:1:3, cooled at 10 K/ps", "note": "Over 30 values, with a standard error of about 0.05. In 10, the form leaves a lasting rearrangement of the film. In 6, the form lies over another that a wider search found at its site.", "r²SCAN, whole hole": -0.06, "r²SCAN, half a hole": -0.1, "LAK, whole hole": -0.07}], "agreement": {"margin": 0.08, "all methods": {"on_each_member's_sign": {"agree": 1, "disagree": 0, "too_close_to_tell": 4}, "on_each_pair's_order": {"agree": 0, "disagree": 0, "too_close_to_tell": 10}}, "r²SCAN, half a hole against r²SCAN, whole hole": {"on_each_member's_sign": {"agree": 1, "disagree": 0, "too_close_to_tell": 4}, "on_each_pair's_order": {"agree": 0, "disagree": 0, "too_close_to_tell": 10}, "mean_difference": -0.046, "mean_absolute_difference_as_percent_of_the_mean_size": null, "mean_absolute_difference_in_changes_between_members_as_percent_of_their_mean_size": null}, "LAK, whole hole against r²SCAN, whole hole": {"on_each_member's_sign": {"agree": 1, "disagree": 0, "too_close_to_tell": 4}, "on_each_pair's_order": {"agree": 0, "disagree": 0, "too_close_to_tell": 10}, "mean_difference": -0.018, "mean_absolute_difference_as_percent_of_the_mean_size": null, "mean_absolute_difference_in_changes_between_members_as_percent_of_their_mean_size": null}}}, {"quantity": "the mean over a film of the change from the perfect film in the mean energy of the most changed O within 4 Å at charge 0, in eV", "methods_and_checks": ["Plane-wave PAW DFT in VASP 6.6.1, with the potentials In_d, Ga_d_GW, Zn, O and H, at 450 eV, in a periodic amorphous cell of about 72 metal atoms, made self-consistent at the one k-point (¼, ¼, ¼). Each run begins with a rough one in PBEsol, which in a charged cell gives a BRMIX warning, as it starts from neutral atoms. Every run is a single point at a structure that r²SCAN relaxed in our DFT code, in a cell that a learned potential had quenched. A defect's structure is a minimum from a search about one site. It needn't be the lowest there, nor its charge the stable one. The cell has one defect for about 100 O, and a uniform background cancels any charge. Its O are matched to the perfect film's by the least movement, which also names any vacant site, and a distance from the defect is from the nearest of that site and its H. The O K edge is the absorption of X-rays by one O's 1s electron, in the dipole approximation, as the mean of three polarisations. The cell is made self-consistent, without spin, with a whole 1s electron or half of one taken from that O and from the cell, in the meta-GGA r²SCAN or LAK. With that density held, the empty levels are found at four special k-points. A line's energy is its level, plus the cost in total energy of the whole hole in the same functional, plus one constant for each method, which puts crystalline ZnO's highest peak at 537.6 eV, the median of seven published spectra, which span 1.1 eV. Lines are Gaussians, 1 eV wide at half height, and there are no vibrations or excitations of a second electron. Everything is for 528 to 548 eV. The edge is where the cross-section first reaches 0.25 Mb, the mean energy is weighted by it, and a peak is a maximum that stands out by 3% of the highest. An initial-state shift is the depth of r²SCAN's 1s level with no hole, less the mean in the perfect cell. For that, the levels of the half of the atoms that lie furthest from the defect are aligned with the perfect cell's. The O is the hydroxyl's, or at a vacancy the one within 4 Å whose level the vacancy changes most, up or down. It's compared with the O at the same site of the perfect film. A film's spectrum would be the mean over all its O. In, Ga and Zn count as bonded to O within 2.65, 2.35 and 2.5 Å, and to H within 2.45, 2.2 and 2.25, and H to O within 1.3. At three sites in r²SCAN with a whole hole, a 3×3×3 mesh in place of the four k-points changed the cross-section by 1% on average, and moved the edge and peaks by at most 0.1 eV, though a faint peak can come or go. No larger cell was tried, and no second code has repeated a spectrum. Six measured peaks of crystalline β-Ga₂O₃, In₂O₃ and Mg(OH)₂ were compared with our nearest ones. On the scale that we had fixed beforehand, from the highest peaks of ZnO and MgO, r²SCAN's with a whole hole were 1.0 eV off on average, or 30% of the peaks' spacing, which misses our bar of 15%. That matched different peaks of MgO, so after seeing the spectra we set the scale here on ZnO alone. On it the miss is 0.5 eV (15%) with a whole hole in either functional, which is no fresh test. Half a hole does as well on the oxides, but gives no separate first peak in the hydroxide. The heights weren't checked, and we found no measured spectrum of a film like these or of a defect. Sites with no such form, which can be most of them, give no value. Two sites that lead to one form count once, and a quantity is over those that have it in all its methods. The methods share their atoms, so they can agree on a difference that is only the sample's scatter."], "members": [{"member": "In:Ga:Zn = 2:1:0, cooled at 10 K/ps", "note": "Over 29 values, with a standard error of about 0.03. In 5, the form leaves a lasting rearrangement of the film. In 8, the form is shallow in r²SCAN, and may ionise in a larger cell. In 2, the form relaxes to another structure in HSE06.", "r²SCAN, whole hole": -0.08, "r²SCAN, half a hole": -0.17, "LAK, whole hole": -0.08}, {"member": "In:Ga:Zn = 2:1:1, cooled at 10 K/ps", "note": "Over 33 values, with a standard error of about 0.04. In 4, the form leaves a lasting rearrangement of the film. In 3, the form is shallow in r²SCAN, and may ionise in a larger cell. In 1, the form lies over another that a wider search found at its site.", "r²SCAN, whole hole": -0.03, "r²SCAN, half a hole": -0.14, "LAK, whole hole": -0.03}, {"member": "In:Ga:Zn = 4:2:3, cooled at 10 K/ps", "note": "Over 23 values, with a standard error of about 0.04. In 5, the form is shallow in r²SCAN, and may ionise in a larger cell. In 1, the form leaves a lasting rearrangement of the film.", "r²SCAN, whole hole": -0.01, "r²SCAN, half a hole": -0.12, "LAK, whole hole": -0.01}, {"member": "In:Ga:Zn = 2:1:2, cooled at 10 K/ps", "note": "Over 27 values, with a standard error of about 0.04. In 5, the form is shallow in r²SCAN, and may ionise in a larger cell. In 1, the form leaves a lasting rearrangement of the film.", "r²SCAN, whole hole": -0.01, "r²SCAN, half a hole": -0.08, "LAK, whole hole": -0.01}, {"member": "In:Ga:Zn = 2:1:3, cooled at 10 K/ps", "note": "Over 27 values, with a standard error of about 0.03. In 5, the form leaves a lasting rearrangement of the film. In 7, the form is shallow in r²SCAN, and may ionise in a larger cell.", "r²SCAN, whole hole": -0.08, "r²SCAN, half a hole": -0.19, "LAK, whole hole": -0.09}], "agreement": {"margin": 0.06, "all methods": {"on_each_member's_sign": {"agree": 2, "disagree": 0, "too_close_to_tell": 3}, "on_each_pair's_order": {"agree": 3, "disagree": 0, "too_close_to_tell": 7}}, "r²SCAN, half a hole against r²SCAN, whole hole": {"on_each_member's_sign": {"agree": 2, "disagree": 0, "too_close_to_tell": 3}, "on_each_pair's_order": {"agree": 3, "disagree": 0, "too_close_to_tell": 7}, "mean_difference": -0.098, "mean_absolute_difference_as_percent_of_the_mean_size": null, "mean_absolute_difference_in_changes_between_members_as_percent_of_their_mean_size": null}, "LAK, whole hole against r²SCAN, whole hole": {"on_each_member's_sign": {"agree": 2, "disagree": 0, "too_close_to_tell": 3}, "on_each_pair's_order": {"agree": 4, "disagree": 0, "too_close_to_tell": 6}, "mean_difference": -0.002, "mean_absolute_difference_as_percent_of_the_mean_size": null, "mean_absolute_difference_in_changes_between_members_as_percent_of_their_mean_size": null}}}, {"quantity": "the mean over a film of the edge of the most changed O within 4 Å at charge +2, in eV", "methods_and_checks": ["Plane-wave PAW DFT in VASP 6.6.1, with the potentials In_d, Ga_d_GW, Zn, O and H, at 450 eV, in a periodic amorphous cell of about 72 metal atoms, made self-consistent at the one k-point (¼, ¼, ¼). Each run begins with a rough one in PBEsol, which in a charged cell gives a BRMIX warning, as it starts from neutral atoms. Every run is a single point at a structure that r²SCAN relaxed in our DFT code, in a cell that a learned potential had quenched. A defect's structure is a minimum from a search about one site. It needn't be the lowest there, nor its charge the stable one. The cell has one defect for about 100 O, and a uniform background cancels any charge. Its O are matched to the perfect film's by the least movement, which also names any vacant site, and a distance from the defect is from the nearest of that site and its H. The O K edge is the absorption of X-rays by one O's 1s electron, in the dipole approximation, as the mean of three polarisations. The cell is made self-consistent, without spin, with a whole 1s electron or half of one taken from that O and from the cell, in the meta-GGA r²SCAN or LAK. With that density held, the empty levels are found at four special k-points. A line's energy is its level, plus the cost in total energy of the whole hole in the same functional, plus one constant for each method, which puts crystalline ZnO's highest peak at 537.6 eV, the median of seven published spectra, which span 1.1 eV. Lines are Gaussians, 1 eV wide at half height, and there are no vibrations or excitations of a second electron. Everything is for 528 to 548 eV. The edge is where the cross-section first reaches 0.25 Mb, the mean energy is weighted by it, and a peak is a maximum that stands out by 3% of the highest. An initial-state shift is the depth of r²SCAN's 1s level with no hole, less the mean in the perfect cell. For that, the levels of the half of the atoms that lie furthest from the defect are aligned with the perfect cell's. The O is the hydroxyl's, or at a vacancy the one within 4 Å whose level the vacancy changes most, up or down. It's compared with the O at the same site of the perfect film. A film's spectrum would be the mean over all its O. In, Ga and Zn count as bonded to O within 2.65, 2.35 and 2.5 Å, and to H within 2.45, 2.2 and 2.25, and H to O within 1.3. At three sites in r²SCAN with a whole hole, a 3×3×3 mesh in place of the four k-points changed the cross-section by 1% on average, and moved the edge and peaks by at most 0.1 eV, though a faint peak can come or go. No larger cell was tried, and no second code has repeated a spectrum. Six measured peaks of crystalline β-Ga₂O₃, In₂O₃ and Mg(OH)₂ were compared with our nearest ones. On the scale that we had fixed beforehand, from the highest peaks of ZnO and MgO, r²SCAN's with a whole hole were 1.0 eV off on average, or 30% of the peaks' spacing, which misses our bar of 15%. That matched different peaks of MgO, so after seeing the spectra we set the scale here on ZnO alone. On it the miss is 0.5 eV (15%) with a whole hole in either functional, which is no fresh test. Half a hole does as well on the oxides, but gives no separate first peak in the hydroxide. The heights weren't checked, and we found no measured spectrum of a film like these or of a defect. Sites with no such form, which can be most of them, give no value. Two sites that lead to one form count once, and a quantity is over those that have it in all its methods. The methods share their atoms, so they can agree on a difference that is only the sample's scatter."], "members": [{"member": "In:Ga:Zn = 2:1:0, cooled at 10 K/ps", "note": "Over 35 values, with a standard error of about 0.09. In 12, the form leaves a lasting rearrangement of the film. In 2, the form relaxes to another structure in HSE06. In 9, the form lies over another that a wider search found at its site.", "r²SCAN, whole hole": 531.71, "r²SCAN, half a hole": 531.61, "LAK, whole hole": 531.64}, {"member": "In:Ga:Zn = 2:1:1, cooled at 10 K/ps", "note": "Over 34 values, with a standard error of about 0.09. In 4, the form lies over another that a wider search found at its site. In 1, the form relaxes to another structure in HSE06. In 16, the form leaves a lasting rearrangement of the film.", "r²SCAN, whole hole": 531.74, "r²SCAN, half a hole": 531.6, "LAK, whole hole": 531.64}, {"member": "In:Ga:Zn = 4:2:3, cooled at 10 K/ps", "note": "Over 24 values, with a standard error of about 0.15. In 3, the form relaxes to another structure in HSE06. In 4, the form leaves a lasting rearrangement of the film. In 2, the form lies over another that a wider search found at its site.", "r²SCAN, whole hole": 531.76, "r²SCAN, half a hole": 531.67, "LAK, whole hole": 531.67}, {"member": "In:Ga:Zn = 2:1:2, cooled at 10 K/ps", "note": "Over 31 values, with a standard error of about 0.09. In 12, the form leaves a lasting rearrangement of the film. In 7, the form lies over another that a wider search found at its site.", "r²SCAN, whole hole": 531.7, "r²SCAN, half a hole": 531.56, "LAK, whole hole": 531.6}, {"member": "In:Ga:Zn = 2:1:3, cooled at 10 K/ps", "note": "Over 30 values, with a standard error of about 0.08. In 10, the form leaves a lasting rearrangement of the film. In 6, the form lies over another that a wider search found at its site.", "r²SCAN, whole hole": 531.68, "r²SCAN, half a hole": 531.5, "LAK, whole hole": 531.57}], "agreement": {"margin": 0.21, "all methods": {"on_each_member's_sign": {"agree": 5, "disagree": 0}, "on_each_pair's_order": {"agree": 0, "disagree": 0, "too_close_to_tell": 10}}, "r²SCAN, half a hole against r²SCAN, whole hole": {"on_each_member's_sign": {"agree": 5, "disagree": 0}, "on_each_pair's_order": {"agree": 0, "disagree": 0, "too_close_to_tell": 10}, "mean_difference": -0.13, "mean_absolute_difference_as_percent_of_the_mean_size": 0.0, "mean_absolute_difference_in_changes_between_members_as_percent_of_their_mean_size": null}, "LAK, whole hole against r²SCAN, whole hole": {"on_each_member's_sign": {"agree": 5, "disagree": 0}, "on_each_pair's_order": {"agree": 0, "disagree": 0, "too_close_to_tell": 10}, "mean_difference": -0.094, "mean_absolute_difference_as_percent_of_the_mean_size": 0.0, "mean_absolute_difference_in_changes_between_members_as_percent_of_their_mean_size": null}}}, {"quantity": "the mean over a film of the edge of the most changed O within 4 Å at charge 0, in eV", "methods_and_checks": ["Plane-wave PAW DFT in VASP 6.6.1, with the potentials In_d, Ga_d_GW, Zn, O and H, at 450 eV, in a periodic amorphous cell of about 72 metal atoms, made self-consistent at the one k-point (¼, ¼, ¼). Each run begins with a rough one in PBEsol, which in a charged cell gives a BRMIX warning, as it starts from neutral atoms. Every run is a single point at a structure that r²SCAN relaxed in our DFT code, in a cell that a learned potential had quenched. A defect's structure is a minimum from a search about one site. It needn't be the lowest there, nor its charge the stable one. The cell has one defect for about 100 O, and a uniform background cancels any charge. Its O are matched to the perfect film's by the least movement, which also names any vacant site, and a distance from the defect is from the nearest of that site and its H. The O K edge is the absorption of X-rays by one O's 1s electron, in the dipole approximation, as the mean of three polarisations. The cell is made self-consistent, without spin, with a whole 1s electron or half of one taken from that O and from the cell, in the meta-GGA r²SCAN or LAK. With that density held, the empty levels are found at four special k-points. A line's energy is its level, plus the cost in total energy of the whole hole in the same functional, plus one constant for each method, which puts crystalline ZnO's highest peak at 537.6 eV, the median of seven published spectra, which span 1.1 eV. Lines are Gaussians, 1 eV wide at half height, and there are no vibrations or excitations of a second electron. Everything is for 528 to 548 eV. The edge is where the cross-section first reaches 0.25 Mb, the mean energy is weighted by it, and a peak is a maximum that stands out by 3% of the highest. An initial-state shift is the depth of r²SCAN's 1s level with no hole, less the mean in the perfect cell. For that, the levels of the half of the atoms that lie furthest from the defect are aligned with the perfect cell's. The O is the hydroxyl's, or at a vacancy the one within 4 Å whose level the vacancy changes most, up or down. It's compared with the O at the same site of the perfect film. A film's spectrum would be the mean over all its O. In, Ga and Zn count as bonded to O within 2.65, 2.35 and 2.5 Å, and to H within 2.45, 2.2 and 2.25, and H to O within 1.3. At three sites in r²SCAN with a whole hole, a 3×3×3 mesh in place of the four k-points changed the cross-section by 1% on average, and moved the edge and peaks by at most 0.1 eV, though a faint peak can come or go. No larger cell was tried, and no second code has repeated a spectrum. Six measured peaks of crystalline β-Ga₂O₃, In₂O₃ and Mg(OH)₂ were compared with our nearest ones. On the scale that we had fixed beforehand, from the highest peaks of ZnO and MgO, r²SCAN's with a whole hole were 1.0 eV off on average, or 30% of the peaks' spacing, which misses our bar of 15%. That matched different peaks of MgO, so after seeing the spectra we set the scale here on ZnO alone. On it the miss is 0.5 eV (15%) with a whole hole in either functional, which is no fresh test. Half a hole does as well on the oxides, but gives no separate first peak in the hydroxide. The heights weren't checked, and we found no measured spectrum of a film like these or of a defect. Sites with no such form, which can be most of them, give no value. Two sites that lead to one form count once, and a quantity is over those that have it in all its methods. The methods share their atoms, so they can agree on a difference that is only the sample's scatter."], "members": [{"member": "In:Ga:Zn = 2:1:0, cooled at 10 K/ps", "note": "Over 29 values, with a standard error of about 0.09. In 5, the form leaves a lasting rearrangement of the film. In 8, the form is shallow in r²SCAN, and may ionise in a larger cell. In 2, the form relaxes to another structure in HSE06.", "r²SCAN, whole hole": 531.61, "r²SCAN, half a hole": 531.45, "LAK, whole hole": 531.57}, {"member": "In:Ga:Zn = 2:1:1, cooled at 10 K/ps", "note": "Over 33 values, with a standard error of about 0.07. In 4, the form leaves a lasting rearrangement of the film. In 3, the form is shallow in r²SCAN, and may ionise in a larger cell. In 1, the form lies over another that a wider search found at its site.", "r²SCAN, whole hole": 531.43, "r²SCAN, half a hole": 531.23, "LAK, whole hole": 531.36}, {"member": "In:Ga:Zn = 4:2:3, cooled at 10 K/ps", "note": "Over 23 values, with a standard error of about 0.09. In 5, the form is shallow in r²SCAN, and may ionise in a larger cell. In 1, the form leaves a lasting rearrangement of the film.", "r²SCAN, whole hole": 531.46, "r²SCAN, half a hole": 531.24, "LAK, whole hole": 531.41}, {"member": "In:Ga:Zn = 2:1:2, cooled at 10 K/ps", "note": "Over 27 values, with a standard error of about 0.09. In 5, the form is shallow in r²SCAN, and may ionise in a larger cell. In 1, the form leaves a lasting rearrangement of the film.", "r²SCAN, whole hole": 531.86, "r²SCAN, half a hole": 531.7, "LAK, whole hole": 531.8}, {"member": "In:Ga:Zn = 2:1:3, cooled at 10 K/ps", "note": "Over 27 values, with a standard error of about 0.08. In 5, the form leaves a lasting rearrangement of the film. In 7, the form is shallow in r²SCAN, and may ionise in a larger cell.", "r²SCAN, whole hole": 531.61, "r²SCAN, half a hole": 531.36, "LAK, whole hole": 531.55}], "agreement": {"margin": 0.13, "all methods": {"on_each_member's_sign": {"agree": 5, "disagree": 0}, "on_each_pair's_order": {"agree": 6, "disagree": 0, "too_close_to_tell": 4}}, "r²SCAN, half a hole against r²SCAN, whole hole": {"on_each_member's_sign": {"agree": 5, "disagree": 0}, "on_each_pair's_order": {"agree": 6, "disagree": 0, "too_close_to_tell": 4}, "mean_difference": -0.198, "mean_absolute_difference_as_percent_of_the_mean_size": 0.0, "mean_absolute_difference_in_changes_between_members_as_percent_of_their_mean_size": 23.8}, "LAK, whole hole against r²SCAN, whole hole": {"on_each_member's_sign": {"agree": 5, "disagree": 0}, "on_each_pair's_order": {"agree": 8, "disagree": 0, "too_close_to_tell": 2}, "mean_difference": -0.056, "mean_absolute_difference_as_percent_of_the_mean_size": 0.0, "mean_absolute_difference_in_changes_between_members_as_percent_of_their_mean_size": 6.9}}}, {"quantity": "the mean over a film of the mean energy of the most changed O within 4 Å at charge +2, in eV", "methods_and_checks": ["Plane-wave PAW DFT in VASP 6.6.1, with the potentials In_d, Ga_d_GW, Zn, O and H, at 450 eV, in a periodic amorphous cell of about 72 metal atoms, made self-consistent at the one k-point (¼, ¼, ¼). Each run begins with a rough one in PBEsol, which in a charged cell gives a BRMIX warning, as it starts from neutral atoms. Every run is a single point at a structure that r²SCAN relaxed in our DFT code, in a cell that a learned potential had quenched. A defect's structure is a minimum from a search about one site. It needn't be the lowest there, nor its charge the stable one. The cell has one defect for about 100 O, and a uniform background cancels any charge. Its O are matched to the perfect film's by the least movement, which also names any vacant site, and a distance from the defect is from the nearest of that site and its H. The O K edge is the absorption of X-rays by one O's 1s electron, in the dipole approximation, as the mean of three polarisations. The cell is made self-consistent, without spin, with a whole 1s electron or half of one taken from that O and from the cell, in the meta-GGA r²SCAN or LAK. With that density held, the empty levels are found at four special k-points. A line's energy is its level, plus the cost in total energy of the whole hole in the same functional, plus one constant for each method, which puts crystalline ZnO's highest peak at 537.6 eV, the median of seven published spectra, which span 1.1 eV. Lines are Gaussians, 1 eV wide at half height, and there are no vibrations or excitations of a second electron. Everything is for 528 to 548 eV. The edge is where the cross-section first reaches 0.25 Mb, the mean energy is weighted by it, and a peak is a maximum that stands out by 3% of the highest. An initial-state shift is the depth of r²SCAN's 1s level with no hole, less the mean in the perfect cell. For that, the levels of the half of the atoms that lie furthest from the defect are aligned with the perfect cell's. The O is the hydroxyl's, or at a vacancy the one within 4 Å whose level the vacancy changes most, up or down. It's compared with the O at the same site of the perfect film. A film's spectrum would be the mean over all its O. In, Ga and Zn count as bonded to O within 2.65, 2.35 and 2.5 Å, and to H within 2.45, 2.2 and 2.25, and H to O within 1.3. At three sites in r²SCAN with a whole hole, a 3×3×3 mesh in place of the four k-points changed the cross-section by 1% on average, and moved the edge and peaks by at most 0.1 eV, though a faint peak can come or go. No larger cell was tried, and no second code has repeated a spectrum. Six measured peaks of crystalline β-Ga₂O₃, In₂O₃ and Mg(OH)₂ were compared with our nearest ones. On the scale that we had fixed beforehand, from the highest peaks of ZnO and MgO, r²SCAN's with a whole hole were 1.0 eV off on average, or 30% of the peaks' spacing, which misses our bar of 15%. That matched different peaks of MgO, so after seeing the spectra we set the scale here on ZnO alone. On it the miss is 0.5 eV (15%) with a whole hole in either functional, which is no fresh test. Half a hole does as well on the oxides, but gives no separate first peak in the hydroxide. The heights weren't checked, and we found no measured spectrum of a film like these or of a defect. Sites with no such form, which can be most of them, give no value. Two sites that lead to one form count once, and a quantity is over those that have it in all its methods. The methods share their atoms, so they can agree on a difference that is only the sample's scatter."], "members": [{"member": "In:Ga:Zn = 2:1:0, cooled at 10 K/ps", "note": "Over 35 values, with a standard error of about 0.05. In 12, the form leaves a lasting rearrangement of the film. In 2, the form relaxes to another structure in HSE06. In 9, the form lies over another that a wider search found at its site.", "r²SCAN, whole hole": 538.49, "r²SCAN, half a hole": 538.67, "LAK, whole hole": 538.46}, {"member": "In:Ga:Zn = 2:1:1, cooled at 10 K/ps", "note": "Over 34 values, with a standard error of about 0.05. In 4, the form lies over another that a wider search found at its site. In 1, the form relaxes to another structure in HSE06. In 16, the form leaves a lasting rearrangement of the film.", "r²SCAN, whole hole": 538.49, "r²SCAN, half a hole": 538.68, "LAK, whole hole": 538.45}, {"member": "In:Ga:Zn = 4:2:3, cooled at 10 K/ps", "note": "Over 24 values, with a standard error of about 0.07. In 3, the form relaxes to another structure in HSE06. In 4, the form leaves a lasting rearrangement of the film. In 2, the form lies over another that a wider search found at its site.", "r²SCAN, whole hole": 538.41, "r²SCAN, half a hole": 538.61, "LAK, whole hole": 538.37}, {"member": "In:Ga:Zn = 2:1:2, cooled at 10 K/ps", "note": "Over 31 values, with a standard error of about 0.04. In 12, the form leaves a lasting rearrangement of the film. In 7, the form lies over another that a wider search found at its site.", "r²SCAN, whole hole": 538.44, "r²SCAN, half a hole": 538.62, "LAK, whole hole": 538.39}, {"member": "In:Ga:Zn = 2:1:3, cooled at 10 K/ps", "note": "Over 30 values, with a standard error of about 0.05. In 10, the form leaves a lasting rearrangement of the film. In 6, the form lies over another that a wider search found at its site.", "r²SCAN, whole hole": 538.46, "r²SCAN, half a hole": 538.61, "LAK, whole hole": 538.41}], "agreement": {"margin": 0.09, "all methods": {"on_each_member's_sign": {"agree": 5, "disagree": 0}, "on_each_pair's_order": {"agree": 0, "disagree": 0, "too_close_to_tell": 10}}, "r²SCAN, half a hole against r²SCAN, whole hole": {"on_each_member's_sign": {"agree": 5, "disagree": 0}, "on_each_pair's_order": {"agree": 0, "disagree": 0, "too_close_to_tell": 10}, "mean_difference": 0.18, "mean_absolute_difference_as_percent_of_the_mean_size": 0.0, "mean_absolute_difference_in_changes_between_members_as_percent_of_their_mean_size": null}, "LAK, whole hole against r²SCAN, whole hole": {"on_each_member's_sign": {"agree": 5, "disagree": 0}, "on_each_pair's_order": {"agree": 0, "disagree": 0, "too_close_to_tell": 10}, "mean_difference": -0.042, "mean_absolute_difference_as_percent_of_the_mean_size": 0.0, "mean_absolute_difference_in_changes_between_members_as_percent_of_their_mean_size": null}}}, {"quantity": "the mean over a film of the mean energy of the most changed O within 4 Å at charge 0, in eV", "methods_and_checks": ["Plane-wave PAW DFT in VASP 6.6.1, with the potentials In_d, Ga_d_GW, Zn, O and H, at 450 eV, in a periodic amorphous cell of about 72 metal atoms, made self-consistent at the one k-point (¼, ¼, ¼). Each run begins with a rough one in PBEsol, which in a charged cell gives a BRMIX warning, as it starts from neutral atoms. Every run is a single point at a structure that r²SCAN relaxed in our DFT code, in a cell that a learned potential had quenched. A defect's structure is a minimum from a search about one site. It needn't be the lowest there, nor its charge the stable one. The cell has one defect for about 100 O, and a uniform background cancels any charge. Its O are matched to the perfect film's by the least movement, which also names any vacant site, and a distance from the defect is from the nearest of that site and its H. The O K edge is the absorption of X-rays by one O's 1s electron, in the dipole approximation, as the mean of three polarisations. The cell is made self-consistent, without spin, with a whole 1s electron or half of one taken from that O and from the cell, in the meta-GGA r²SCAN or LAK. With that density held, the empty levels are found at four special k-points. A line's energy is its level, plus the cost in total energy of the whole hole in the same functional, plus one constant for each method, which puts crystalline ZnO's highest peak at 537.6 eV, the median of seven published spectra, which span 1.1 eV. Lines are Gaussians, 1 eV wide at half height, and there are no vibrations or excitations of a second electron. Everything is for 528 to 548 eV. The edge is where the cross-section first reaches 0.25 Mb, the mean energy is weighted by it, and a peak is a maximum that stands out by 3% of the highest. An initial-state shift is the depth of r²SCAN's 1s level with no hole, less the mean in the perfect cell. For that, the levels of the half of the atoms that lie furthest from the defect are aligned with the perfect cell's. The O is the hydroxyl's, or at a vacancy the one within 4 Å whose level the vacancy changes most, up or down. It's compared with the O at the same site of the perfect film. A film's spectrum would be the mean over all its O. In, Ga and Zn count as bonded to O within 2.65, 2.35 and 2.5 Å, and to H within 2.45, 2.2 and 2.25, and H to O within 1.3. At three sites in r²SCAN with a whole hole, a 3×3×3 mesh in place of the four k-points changed the cross-section by 1% on average, and moved the edge and peaks by at most 0.1 eV, though a faint peak can come or go. No larger cell was tried, and no second code has repeated a spectrum. Six measured peaks of crystalline β-Ga₂O₃, In₂O₃ and Mg(OH)₂ were compared with our nearest ones. On the scale that we had fixed beforehand, from the highest peaks of ZnO and MgO, r²SCAN's with a whole hole were 1.0 eV off on average, or 30% of the peaks' spacing, which misses our bar of 15%. That matched different peaks of MgO, so after seeing the spectra we set the scale here on ZnO alone. On it the miss is 0.5 eV (15%) with a whole hole in either functional, which is no fresh test. Half a hole does as well on the oxides, but gives no separate first peak in the hydroxide. The heights weren't checked, and we found no measured spectrum of a film like these or of a defect. Sites with no such form, which can be most of them, give no value. Two sites that lead to one form count once, and a quantity is over those that have it in all its methods. The methods share their atoms, so they can agree on a difference that is only the sample's scatter."], "members": [{"member": "In:Ga:Zn = 2:1:0, cooled at 10 K/ps", "note": "Over 29 values, with a standard error of about 0.06. In 5, the form leaves a lasting rearrangement of the film. In 8, the form is shallow in r²SCAN, and may ionise in a larger cell. In 2, the form relaxes to another structure in HSE06.", "r²SCAN, whole hole": 538.43, "r²SCAN, half a hole": 538.56, "LAK, whole hole": 538.41}, {"member": "In:Ga:Zn = 2:1:1, cooled at 10 K/ps", "note": "Over 33 values, with a standard error of about 0.05. In 4, the form leaves a lasting rearrangement of the film. In 3, the form is shallow in r²SCAN, and may ionise in a larger cell. In 1, the form lies over another that a wider search found at its site.", "r²SCAN, whole hole": 538.44, "r²SCAN, half a hole": 538.55, "LAK, whole hole": 538.42}, {"member": "In:Ga:Zn = 4:2:3, cooled at 10 K/ps", "note": "Over 23 values, with a standard error of about 0.06. In 5, the form is shallow in r²SCAN, and may ionise in a larger cell. In 1, the form leaves a lasting rearrangement of the film.", "r²SCAN, whole hole": 538.49, "r²SCAN, half a hole": 538.6, "LAK, whole hole": 538.47}, {"member": "In:Ga:Zn = 2:1:2, cooled at 10 K/ps", "note": "Over 27 values, with a standard error of about 0.06. In 5, the form is shallow in r²SCAN, and may ionise in a larger cell. In 1, the form leaves a lasting rearrangement of the film.", "r²SCAN, whole hole": 538.56, "r²SCAN, half a hole": 538.74, "LAK, whole hole": 538.53}, {"member": "In:Ga:Zn = 2:1:3, cooled at 10 K/ps", "note": "Over 27 values, with a standard error of about 0.04. In 5, the form leaves a lasting rearrangement of the film. In 7, the form is shallow in r²SCAN, and may ionise in a larger cell.", "r²SCAN, whole hole": 538.46, "r²SCAN, half a hole": 538.59, "LAK, whole hole": 538.43}], "agreement": {"margin": 0.09, "all methods": {"on_each_member's_sign": {"agree": 5, "disagree": 0}, "on_each_pair's_order": {"agree": 3, "disagree": 0, "too_close_to_tell": 7}}, "r²SCAN, half a hole against r²SCAN, whole hole": {"on_each_member's_sign": {"agree": 5, "disagree": 0}, "on_each_pair's_order": {"agree": 3, "disagree": 0, "too_close_to_tell": 7}, "mean_difference": 0.132, "mean_absolute_difference_as_percent_of_the_mean_size": 0.0, "mean_absolute_difference_in_changes_between_members_as_percent_of_their_mean_size": null}, "LAK, whole hole against r²SCAN, whole hole": {"on_each_member's_sign": {"agree": 5, "disagree": 0}, "on_each_pair's_order": {"agree": 3, "disagree": 0, "too_close_to_tell": 7}, "mean_difference": -0.024, "mean_absolute_difference_as_percent_of_the_mean_size": 0.0, "mean_absolute_difference_in_changes_between_members_as_percent_of_their_mean_size": null}}}]}